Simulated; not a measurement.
{"formula": "CdB12H12", "space_group": "Cc", "property": "orbital make-up of the electronic states", "method": {"name": "r²SCAN+rVV10, with Löwdin's projections of the states", "program": "our DFT code", "known_error": "In our tests on 61 crystals, our DFT code and VASP agreed within 0.05 eV on a centre and 1 point on a share nine times in ten, but another choice of orbitals often changes a share by 10 to 60% of itself, and typically moves a centre by 0.1 eV, or by 0.3 for an early metal's d and 0.7 for a metal's p."}, "notes": ["Our DFT code projects the states on free atoms' orbitals, made orthogonal by Löwdin's method, and our own script averages over energy, so counts and shares are approximate.", "A shell's centre is the mean energy of the middle 80% of its filled states, over all its element's atoms, and its marks are the means around their 10% and 90% points. Its count includes its share of the bonds, so a formally empty shell has one too.", "In our tests against measurement (in arXiv:1505.05245 and arXiv:2007.11150), r²SCAN put the d states of Zn and Cd 1.6 to 3.2 eV too high.", "Energies are from the valence-band top, and states are counted down to −12 eV, or −17 for Cd 4d and B 2p. A shell may have gaps between its marks, so its centre is a mean and needn't be a level. Weight in a distant band can pull a mark far out, and the centre too.", "The shares of the highest filled and the lowest empty state are means over any states that are degenerate with them. Those within 0.3 eV can differ, since a flatter band nearby can outweigh that state.", "The remaining notes are on the crystal's structure and ground state.", "The gap in r²SCAN+rVV10 is typically 20 to 30% too narrow, by our tests."], "caution": "Some of these results are doubtful; see the notes after them.", "values": {"filled_shells": {"Cd 4d": {"electrons_per_atom": 10.0, "centre_eV": -7.58, "lower_mark_eV": -7.8, "upper_mark_eV": -6.5}, "B 2p": {"electrons_per_atom": 2.4, "centre_eV": -2.78, "lower_mark_eV": -8.5, "upper_mark_eV": -0.4}, "H 1s": {"electrons_per_atom": 1.0, "centre_eV": -2.88, "lower_mark_eV": -6.7, "upper_mark_eV": -0.5}}, "shares_within_0.3_eV_of_the_valence_band_top_percent": {"B 2p": 68, "H 1s": 29, "Cd 4d": 1, "the rest": 2}, "shares_within_0.3_eV_of_the_conduction_band_bottom_percent": {"B 2p": 20, "H 1s": 6, "the rest": 75}, "shares_of_the_highest_filled_state_percent": {"B 2p": 67, "H 1s": 31, "Cd 4d": 1, "the rest": 2}, "shares_of_the_lowest_empty_state_percent": {"B 2p": 19, "H 1s": 7, "the rest": 74}}, "structure": {"cell": {"a": 6.687, "b": 12.199, "c": 10.856, "beta": 94.26}, "sites": [["Cd", "4a", 0.034, 0.1598, -0.0347], ["B", "4a", 0.0317, 0.1486, 0.6598], ["B", "4a", 0.0745, 0.0378, 0.5606], ["B", "4a", 0.0862, 0.2726, 0.5845], ["B", "4a", 0.165, 0.2353, 0.4377], ["B", "4a", 0.1614, 0.0918, 0.4212], ["B", "4a", 0.2386, 0.1532, 0.5668], ["B", "4a", 0.2583, 0.3338, 0.9451], ["B", "4a", 0.3253, 0.4164, 0.0767], ["B", "4a", 0.3343, 0.2721, 0.0898], ["B", "4a", 0.419, 0.2169, 0.9501], ["B", "4a", 0.4069, 0.451, 0.9279], ["B", "4a", 0.4635, 0.3284, 0.8498], ["H", "4a", 0.0623, 0.1384, 0.7696], ["H", "4a", 0.0888, 0.3331, 0.8982], ["H", "4a", 0.1344, 0.0477, 0.1082], ["H", "4a", 0.1464, 0.3516, 0.6391], ["H", "4a", 0.2194, 0.2251, 0.1514], ["H", "4a", 0.2065, 0.47, 0.1258], ["H", "4a", 0.2745, 0.2892, 0.3762], ["H", "4a", 0.2757, 0.0446, 0.3609], ["H", "4a", 0.3682, 0.1286, 0.9096], ["H", "4a", 0.3346, 0.4734, 0.3693], ["H", "4a", 0.406, 0.1477, 0.6117], ["H", "4a", 0.4393, 0.3199, 0.7412]], "relaxed_in": "r²SCAN+rVV10", "starting_structure": "a guess, made by putting other elements into another crystal's structure, and relaxing or resizing it with learned potentials"}, "ground_state": {"method": "r²SCAN+rVV10", "program": "our DFT code", "energy_above_hull_meV_per_atom": 0, "magnetic_order": "none"}, "notes_on_the_results": {"notes": ["The rest of the states lies in shells that aren't named, such as most elements' outer s, or in no orbital, as between the atoms. At the conduction-band bottom it is so large that the named shells are a poor description. Most metals' empty p shells aren't projected on, so their neighbours' counts and shares take in part of that weight.", "The remaining notes are on the crystal's structure and ground state.", "The crystal's relaxation moved far from the starting structure.", "The crystal's strongest bonds, judged by their lengths, formed layers before its relaxation, and now form a three-dimensional network."]}, "run_times": {"this_property": ["Our DFT code, r²SCAN+rVV10 single point with density of states (50 atoms, 75 k-points, 500-point k-mesh for the density of states): 3.7 min on 16 vCPUs (Intel Xeon)."]}}